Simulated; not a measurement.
{"formula": "SmMgIn", "space_group": "P-62m", "property": "barrier to an atom's migration", "of": {"atom": "In", "mechanism": "interstitial", "path": "the easiest"}, "method": {"name": "r²SCAN in a supercell, on paths from nudged elastic bands in the learned potential PET-OMat", "program": "Our DFT code, with UPET 0.3.1 and ASE 3.30 for the paths", "known_error": ""}, "notes": ["The barrier is the least energy, above the lowest form of one isolated interstitial, at which the hops that were found join into an endless path. The energy to make the interstitial, its binding to other defects, and zero-point motion are left out.", "The supercell has 54 atoms and repeats every 12.1 Å, with the crystal's lattice held. The interstitial is neutral, since the crystal is a metal.", "The potential's own figures and the hops' lengths come from structures that the learned potential PET-OMat relaxed and DFT didn't. The potential was trained on PBE.", "An element's sites are numbered in the order in which the structure lists them.", "The search follows a limited number of forms and hops, and can miss a lower path.", "Fixed settings of the search for hops, unless a run says otherwise: BFGS relaxes the defect's forms to 0.015 eV/Å or for 150 steps, whichever comes first. Each hop is first relaxed halfway along, in up to 5 of the roomiest ways past the atoms in between. Only hops that may bear on a barrier, and a few more, get a band, by one of those ways. Another way gets one only if its middle lies below that band's top, so a lower way can be missed. A band starts with 5 to 9 images between its ends, and has springs of 1 eV/Å² and the improved tangent. FIRE moves it to 0.3 eV/Å or for 25 steps, and then, with its top image climbing and looser limits for the others, to 0.04 eV/Å or for 80 steps. A band that passes a resting place is split there. A top image that hasn't settled is then moved on its own, by BFGS. A hop is given up if its ends relax to other places, if over 0.12 eV/Å is left on its top image, or if an atom jumps over 2.2 Å between images. In a larger cell BFGS relaxes each form and saddle to 0.01 eV/Å or for 110 steps, with a saddle kept from moving along its unstable mode, or along its band if none is found. It counts as lost there if its fastest atom's distance to one of its 4 nearest neighbours changes by over 0.3 Å. Any band still running 120 minutes into the search is stopped, and so is any relaxation at 180 minutes.", "Fixed settings of the denser bands in PET-OMat: up to 12 hops that still have no saddle, and may decide the easiest path or the barrier that was asked for, get such bands from two starts, and keep the lower. Those have 7 to 35 images between their ends, whatever number the run has set, and springs of 5 eV/Å². FIRE moves them whole for up to 250 steps, and only then do their top images climb, by BFGS. They are given up 220 minutes into the search, and in this potential the search's other two limits on time are 180 minutes longer than usual.", "Fixed settings of DFT's correction of a hop: it takes up to 10 quasi-Newton steps, which start from the potential's force constants and move no atom over 0.2 Å. They end once the next is predicted to change the energy by under 0.02 eV, or 0.06 after the last that is allowed, and that change is added. A saddle whose first forces reach 0.15 eV/Å (rms) is also tested by a step off it, if any step is left.", "The remaining notes are on the crystal's structure and ground state.", "Sm is calculated as trivalent, with its 4f electrons held in the core, so their moment and levels are left out. Its PAW file is pslibrary's, regenerated with an added f projector that was set by agreement with VASP."], "caution": "Some of these results are doubtful; see the notes after them.", "values": {"barrier_eV": 0.6, "path_crosses_the_crystal": "along c", "hops_calculated_in_DFT": [{"between": "form A and form D", "length_Å": 2.54, "saddle_above_the_lowest_form_eV": 0.6}, {"between": "form A and form B", "length_Å": 1.63, "saddle_above_the_lowest_form_eV": 0.6}], "energy_above_the_lowest_form_eV": {"form A": 0.0, "form C": 0.1, "form B": 0.32, "form D": 0.47}, "neighbours_of_the_moving_atom": {"at_the_limiting_saddle": "1 Mg at 2.61 Å, 2 In at 2.83 to 2.89 Å and 2 Sm at 2.92 to 3.00 Å", "nearest_other_atom_there": "Mg at 3.18 Å"}, "by_the_learned_potential_alone": {"barrier_without_size_correction_eV": 0.49, "energies_along_the_limiting_hop_without_size_correction_eV": [0.0, 0.09, 0.33, 0.49, 0.21, 0.15, 0.22], "limiting_hop_bows_by_Å": 0.5}}, "structure": {"cell": {"a": 7.62, "c": 4.721}, "sites": [["Sm", "3f", 0.4319, 0, 0], ["Mg", "3g", 0.7588, 0, 0.5], ["In", "1a", 0, 0, 0], ["In", "2d", "1/3", "2/3", 0.5]], "relaxed_in": "r²SCAN", "starting_structure": "a measured one from the Crystallography Open Database"}, "ground_state": {"method": "r²SCAN", "program": "our DFT code", "energy_above_hull_meV_per_atom": 0, "magnetic_order_without_4f_moments": "none"}, "notes_on_the_results": {"notes": ["As the potential relaxes it in this supercell, without DFT, the interstitial can rest in several forms. Form A is at (0.27, 0.27, 0.18), with 2 Mg at 2.68 to 3.07 Å, 3 In at 2.77 to 3.13 Å and 3 Sm at 2.93 to 3.11 Å (1 atom of Mg has moved 1.2 Å). Form B, which is 0.07 eV higher, is at (0.21, 0.30, 0.50), with 2 Mg at 2.70 to 3.04 Å and 3 In at 2.78 to 3.12 Å (1 atom of Mg has moved 2.1 Å). Form C, which is 0.20 eV higher, is a pair of In atoms 2.69 Å apart, in place of one on a site of In1. Form D, which is 0.22 eV higher, is at (0.00, 0.29, 0.50), with 2 Mg at 2.69 Å, 4 In at 2.82 to 3.16 Å and 2 Sm at 2.98 Å.", "The path passes a resting place that DFT didn't calculate, and that the potential, on a structure that it alone relaxed, puts within 0.15 eV of the lowest form. If DFT had it lower than that form, the barrier would be higher by the difference. The path also needs 1 other kind of hop, with a lower saddle, which this calculation left to the potential.", "The barrier isn't corrected for the strain between the defect and its periodic copies, which is often worth 0.1 eV. The potential's correction, from a cell of 324 atoms (20.4 Å), wasn't applied, since the potential misses r²SCAN's energy for a form or saddle here by over 0.2 eV. The potential's own barrier is about the same in both cells, at 0.49 and 0.44 eV.", "In the potential, and before any correction for the cell's size, the limiting hop has a resting place on the way, 0.34 eV below the saddle.", "On the potential's interstitial and saddle, r²SCAN found forces of 0.08 eV/Å (rms). Relaxing them in r²SCAN moved atoms by up to 0.20 Å. That took 1 step for the interstitial and 1 step for the saddle.", "Of 40 candidate hops, the potential has a finished band for 31. The search dropped 9 of the 40 beforehand, for lying over about 5 eV halfway or for sliding to another resting place. With no correction for the cell's size, it has the limiting hop's top at 0.49 eV. The lowest hops that this calculation left to the potential are one from form A to form A, of 1.69 Å along c, with its top at 0.09 eV; one from form A to form C, in which 2 atoms move together, by 1.35 and 1.19 Å, at 0.19 eV; one from form B to form D, of 1.43 Å along a, at 0.22 eV.", "Joining hops into one network in all three directions takes 1.15 eV, by a calculation that rests partly on structures which only the potential relaxed.", "In the supercell the potential has 0.49 eV for the saddle that limits its own easiest path, and on the same structures, with no atom moved, a second potential, MACE-MPA-0, has 0.62 eV.", "The remaining notes are on the crystal's structure and ground state.", "Learned potentials relaxed some other structures of this formula and put them higher, and DFT didn't calculate them, so one may still be lower."]}, "run_times": {"this_property": ["The learned potential PET-OMat, relaxations and nudged elastic bands for an interstitial's hops, then single points of the smaller cell in MACE-MPA-0 (55 atoms, at least 31 paths, minima and saddles relaxed again with 325 atoms): 73 min on 16 vCPUs (AMD EPYC).", "The learned potential PET-OMat, finite-difference Hessian to precondition DFT's steps, 6 runs (55 atoms): 27 to 35 s each on 4 vCPUs (AMD EPYC), summing to 3.1 min.", "Our DFT code, r²SCAN single point, 14 runs (55 atoms, 50 k-points): 65 s to 3.7 min each on 16 vCPUs, summing to 24 min.", "Together these used 26 vCPU-hours."]}}